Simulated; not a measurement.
{"step": "CH2CH2OH* → CH2CHOH* + H*", "face": "Ir(111)", "about": "Part of a network of reactions for the thermal atomic layer deposition of Ir on itself. The slab was cut from the crystal at rev-vdW-DF2's lattice (a = 3.859 Å), and is 11.1 Å thick, with its lowest 67% of atoms held. In rev-vdW-DF2's tests of this slab with Cl, CO and an adatom, a finer k-mesh than the energies' moved an energy of adsorption by up to 0.02 eV (1.0%), a wider cell (where the site was the same) by 0.05 eV (2.3%), and more held layers by 0.06 eV (2.9%), where the percentages are of those energies' mean size.", "method": "Plane-wave PAW DFT in our DFT code. rev-vdW-DF2 made the structures and vibrations, from starts that learned potentials proposed, and r²SCAN+rVV10, optB88-vdW and RPBE are single points on those structures. optB88-vdW is close kin to rev-vdW-DF2, so their agreement shows little, and RPBE has no dispersion, so it binds large fragments too weakly. A star marks what is adsorbed. Each fragment is alone in its cell on a clean face, where a film that grows is crowded and rough. Energies are electronic, with no zero-point energy unless they say so. The slab is Ir96, with its lowest 64 atoms held, in a cell of 1.03 nm² by 30 Å, with a dipole correction. Its k-mesh is 2×2 shifted for structures and 3×3 shifted for energies, which are extrapolated from a Gaussian smearing of 0.2 eV. Each energy had a search for lower electronic states. rev-vdW-DF2's also tested for a magnet, and the other methods have spin only where it found one. Wavenumbers are with the slab held still, so by the reduced mass the stretch of a bond to one of its atoms is too low, by up to about half where that atom is much the lighter. Reactants and products are each at their lowest found, and apart, from runs that aren't among those timed here. Atoms count as bonded within 1.22 times the sum of their covalent radii plus 0.1 Å, and hollows of different stacking aren't told apart.", "search": "The learned potential PET-MAD began 18 scans and 40 guesses with the bonds half made, and refined the lowest, which it also tried at 24 other places. Another learned potential climbed from 32 copies of the lowest tops. DFT tried 3 of the lowest paths, and a lower one may exist. Moves between sites and conformers are taken to be faster than the step. One calculator jumped between all these structures, which is the likely cause of any warning on its trajectory's energy.", "known_errors": ["Against 15 barriers of small molecules on Ru, Rh, Ir and NiAl, derived from measurements (three are those of functionals that match molecular beams, one of them RPBE), the mean absolute error was 0.41 eV (46% of the mean size) in rev-vdW-DF2, 0.50 (55%) in r²SCAN+rVV10, 0.35 (39%) in optB88-vdW and 0.16 (18%) in RPBE. On average rev-vdW-DF2 put the 7 from the gas 0.56 eV (77%) too low, the 5 splittings on the surface 0.29 eV (31%) too low and the 3 recombinations 0.28 eV (22%) too high. In rev-vdW-DF2, 29 differences between them of over 0.2 eV (0.87 on average) were 58% off, and 86% had the right sign. So rev-vdW-DF2 missed our pass mark (0.2 eV and 25%, with differences under 50% off and 85% right in sign). RPBE met it. Trends between faces are barely tested. No measured case had a halogen, a precursor or a large ligand, or was on Mo or a silicide.", "A random 162 steps were searched again on PET-MAD alone, about three times as hard and from another seed. In rev-vdW-DF2 its top was over 0.1 eV lower (about 14% of a typical barrier) in 24, and that much higher in 11. Only 10 of the lower ones were converged saddles that lead to the products, and those were at most 0.5 eV lower.", "As a test of the program alone, VASP made r²SCAN+rVV10 single points on the same structures for 1099 steps of smaller fragments without spin. Its barriers differed from our DFT code's by a mean 0.004 eV (0.6% of their mean size), and by at most 0.03."], "outcome": "The top is a saddle that was converged on DFT's forces, with a negative curvature along its mode. DFT relaxations from its two sides gave the structures before and after it. Those could stop at 0.05 eV/Å, so either may be a shelf and no true minimum.", "top_above_the_reactants_eV": {"rev-vdW-DF2": 0.6, "r²SCAN+rVV10": 0.67, "optB88-vdW": 0.64, "RPBE": 0.55, "range": "0.12 eV, 20% of their mean size (0.07 eV without RPBE)"}, "reaction_energy_eV": {"rev-vdW-DF2": -0.23, "r²SCAN+rVV10": -0.28, "optB88-vdW": -0.15, "RPBE": -0.06, "range": "0.22 eV, 122% of their mean size (0.13 eV without RPBE)", "signs": "agree"}, "rates": {"about": "By transition-state theory, at kT/h over the highest in free energy of the top and the two sides, with no tunnelling, diffusion or count of equivalent paths. Where two fragments meet, a constant is per site, and is to be multiplied by both coverages. The adsorbate's atoms vibrate harmonically on a rigid slab, with imaginary modes and those under 50 cm⁻¹ raised to that, which understates the entropy of what is loosely bound.", "°C": [200, 300, 400], "forward": {"rev-vdW-DF2_zero_point_change_to_the_top_eV": -0.19, "rev-vdW-DF2_prefactor_over_the_top_at_300_°C_per_s": "2.2e+13", "log10_rate_constant_per_s": {"rev-vdW-DF2": [8.9, 9.8, 10.4], "r²SCAN+rVV10": [8.1, 9.1, 9.8], "optB88-vdW": [8.4, 9.4, 10.0], "RPBE": [9.4, 10.2, 10.7], "range": [1.3, 1.1, 0.9], "range_without_RPBE": [0.8, 0.7, 0.6]}}, "backward": {"rev-vdW-DF2_zero_point_change_to_the_top_eV": -0.05, "rev-vdW-DF2_prefactor_over_the_top_at_300_°C_per_s": "4.0e+13", "log10_rate_constant_per_s": {"rev-vdW-DF2": [5.3, 6.8, 7.8], "r²SCAN+rVV10": [3.9, 5.7, 6.9], "optB88-vdW": [5.6, 7.1, 8.1], "RPBE": [7.5, 8.6, 9.4], "range": [3.6, 2.9, 2.5], "range_without_RPBE": [1.7, 1.4, 1.2]}}}, "in_rev-vdW-DF2": {"apart": {"CH2CH2OH*": "C to 1 Ir; O to 1 Ir", "CH2CHOH*": "C to 1 Ir (×2); O to 1 Ir", "H*": "H to 1 Ir"}, "along_the_path": {"before": {"eV_against_the_top_on_the_structures_mesh": -0.17, "parting_C4–H6_Å": 1.2, "bonded": "C to 1 Ir; H to 1 Ir"}, "top": {"eV_against_the_top_on_the_structures_mesh": 0.0, "parting_C4–H6_Å": 1.67, "bonded": "C to 1 Ir; H to 1 Ir"}, "after": {"eV_against_the_top_on_the_structures_mesh": -0.44, "parting_C4–H6_Å": 2.76, "bonded": "C to 1 Ir (×2); H to 1 Ir"}}, "at_the_top": {"bonds_to_the_slab_Å": {"C1–Ir(s)": [2.15], "H6–Ir(s)": [1.66]}, "own_bonds_Å": {"C1–H2": 1.1, "C1–H3": 1.1, "C1–C4": 1.46, "C4–H5": 1.1, "C4–O7": 1.32, "O7–H8": 1.0}, "bader_charge_e": 0.13, "bader_charges_e": {"C1": -0.1, "H2": 0.05, "H3": 0.04, "C4": 0.65, "H5": 0.1, "H6": -0.08, "O7": -1.07, "H8": 0.54}, "work_function_eV": {"clean": 5.75, "with_it": 4.96}, "d_band_centre_of_the_bonded_atoms_when_clean_eV": -2.13, "largest_move_of_a_slab_atom_Å": 0.11, "wavenumbers_cm-1": "516i 76 94 140 195 338 422 487 586 649 701 856 980 1006 1086 1193 1327 1384 1415 1789 2955 3022 3036 3116", "structure_Å": "C1 0.00 0.00 2.26; H2 0.11 -1.03 2.62; H3 -0.98 0.41 2.53; C4 1.06 0.83 2.81; H5 0.82 1.67 3.48; H6 1.35 2.06 1.72; O7 2.28 0.36 3.05; H8 2.50 -0.36 2.39; Ir(s) 0.02 -0.21 0.11; Ir(s) 1.38 2.15 0.07"}}, "run_times": ["a search for a fragment's poses with the learned potential PET-MAD (104 atoms): 1,037 s on 16 vCPUs (AMD EPYC).", "a search for a step's saddles with the learned potential PET-MAD (104 atoms): 1,149 s on 16 vCPUs (AMD EPYC).", "rev-vdW-DF2 search for a saddle and its ends in our DFT code, with the learned potential PET-MAD choosing the steps (104 atoms): 1,989 s on 16 vCPUs (AMD EPYC).", "rev-vdW-DF2 relaxation of a slab in our DFT code (96 atoms): 58 s on 16 vCPUs (AMD EPYC).", "rev-vdW-DF2 single point on a slab in our DFT code, with a search for lower electronic states, 3 runs (96 to 104 atoms): 37 to 625 s each on 16 vCPUs (AMD EPYC).", "r²SCAN+rVV10 single point on a slab in our DFT code, with a search for lower electronic states, 2 runs (96 to 104 atoms): 276 to 412 s each on 16 vCPUs (AMD EPYC).", "optB88-vdW single point on a slab in our DFT code, with a search for lower electronic states, 2 runs (96 to 104 atoms): 70 to 134 s each on 16 vCPUs (AMD EPYC).", "RPBE single point on a slab in our DFT code, with a search for lower electronic states, 2 runs (96 to 104 atoms): 52 to 101 s each on 16 vCPUs (AMD EPYC).", "searches for saddles and their ends with a learned potential, and not DFT (104 atoms): 15 s on one shared H100.", "rev-vdW-DF2 force constants of an adsorbate by finite differences in our DFT code, 2 runs (104 atoms): 754 to 948 s each on 16 vCPUs (AMD EPYC)."]}